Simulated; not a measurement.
{"formula": "Ba8HfTi7O24", "space_group": "I4mm", "property": "spontaneous polarisation and its reversal", "method": {"name": "r²SCAN, by the Berry phase along a path from a relaxed non-polar structure, at 0 K", "program": "The DFT code, with our own scripts for that structure, the path, the branch and the barrier", "known_error": "In our tests on 22 ferroelectric phases, the polarisation at 0 K was typically 28% from the one measured at finite temperature and usually too high, by half or more in all five with barriers under 5 meV per atom. At worst it was 6.6 times the measured one in SrBi₂Ta₂O₉ and 3.5 times in Sn₂P₂S₆, or 1.9 and 2.3 times other published values, which we took up only after seeing those misses. No measurement tests the barrier or the field."}, "notes": ["The polarisation is the change from the reference, a non-polar structure halfway to the reversed crystal, on the one branch that the Berry phase follows over 6 points of a path from there to the crystal, which are interpolated and not relaxed. It is the charge that this route carries, and one that moves other atoms, or turns whole molecules, can give another size or the opposite sign.", "The reference was relaxed with its symmetry held, and is given with its own axes, origin and order of sites.", "The shifts of the crystal's sites run from the reference to the crystal, and are measured from the mean of the O atoms.", "The reference is the top of the path. Another route could be easier.", "The ideal field comes from the path's steepest slope of the energy against the polarisation, with the whole crystal turning over at once. Real crystals switch at far lower fields, by moving the walls between domains, if they don't break down first.", "The values leave out spin–orbit coupling.", "The remaining notes are on the crystal's structure and ground state.", "The gap in r²SCAN is typically 20 to 30% too narrow, by our tests."], "values": {"spontaneous_polarisation_μC_per_cm2": 33.1, "switching_barrier_upper_bound_meV_per_atom": 4.9, "polar_well_depth_upper_bound_meV_per_atom": 4.9, "ideal_switching_field_upper_bound_MV_per_cm": 2.8, "its_components_along_the_axes_μC_per_cm2": {"c": 33.1}, "quanta_between_branches_μC_per_cm2": {"c": 50.0}, "shifts_along_the_polarisation_Å": {"Ba1": 0.1, "Ba2": 0.1, "Hf": 0.1, "Ti1": 0.18, "Ti2": 0.16, "Ti3": 0.11, "Ti4": 0.19, "Ti5": 0.17, "O1": -0.02, "O2": 0.03, "O3": -0.01, "O4": -0.08, "O5": -0.05, "O6": -0.05, "O7": 0.03, "O8": 0.03, "O9": 0.01, "O10": 0.0}, "reference_band_gap_eV": 2.22, "reference_energy_above_the_crystal_meV_per_atom": 4.9, "reference_structure": {"space_group": "I4/mmm", "cell": {"a": 8.036, "c": 16.067}, "sites": [["Ba", "16m", 0.2471, 0.2471, 0.3738], ["Hf", "2a", 0, 0, 0], ["Ti", "2b", 0, 0, 0.5], ["Ti", "4c", 0, 0.5, 0], ["Ti", "4d", 0, 0.5, 0.25], ["Ti", "4e", 0, 0, 0.2501], ["O", "4e", 0, 0, 0.1297], ["O", "4e", 0, 0, 0.3756], ["O", "8g", 0, 0.5, 0.1258], ["O", "8i", 0.2577, 0, 0], ["O", "8j", 0.2507, 0.5, 0], ["O", "16n", 0, 0.25, 0.2508]]}}, "structure": {"cell": {"a": 8.004, "c": 16.408}, "sites": [["Ba", "8c", 0.2456, 0.2456, 0], ["Ba", "8c", 0.2483, 0.2483, 0.2525], ["Hf", "2a", 0, 0, 0.6262], ["Ti", "2a", 0, 0, 0.1311], ["Ti", "2a", 0, 0, 0.3797], ["Ti", "2a", 0, 0, 0.877], ["Ti", "4b", 0, 0.5, 0.1319], ["Ti", "4b", 0, 0.5, 0.3809], ["O", "2a", 0, 0, 0.2435], ["O", "2a", 0, 0, 0.4927], ["O", "2a", 0, 0, 0.7496], ["O", "2a", 0, 0, 0.9913], ["O", "4b", 0, 0.5, 0.2432], ["O", "4b", 0, 0.5, 0.4914], ["O", "8d", 0.2488, 0, 0.3715], ["O", "8d", 0.2488, 0, 0.1221], ["O", "8d", 0.2513, 0, 0.8718], ["O", "8d", 0.2582, 0, 0.6202]], "relaxed_in": "r²SCAN", "starting_structure": "an ordered model of a disordered alloy, made by putting other elements into a structure from the Materials Project or the Crystallography Open Database and relaxing it with the learned potential PET-OMat"}, "ground_state": {"method": "r²SCAN", "program": "dft", "energy_above_hull_meV_per_atom": 6, "magnetic_order": "none"}, "notes_on_the_results": {"notes": ["The path has a gap at every point that was calculated."]}, "run_times": {"this_property": ["r²SCAN relaxation (40 atoms, 16 k-points, 6 steps): 12 s on 16 vCPUs (AMD EPYC).", "r²SCAN single point (40 atoms, 75 k-points): 13 s on 16 vCPUs (AMD EPYC).", "r²SCAN single point with band energies, 2 runs (40 atoms, 16 k-points): 11 s (bands at 10 k-points) and 18 s (bands at 37 k-points) on 16 vCPUs (AMD EPYC).", "r²SCAN single point with Berry-phase polarisation, 6 runs (40 atoms, 3×3×3 k-mesh): 2.0 to 2.8 min each on 4 vCPUs (AMD EPYC), summing to 16 min.", "Together these used 77 vCPU-minutes."]}}